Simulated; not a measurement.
{"capacitor": "A film of polar (Pca2₁) HfO₂ (001), 8 cation planes thick, at the polar bulk's lattice, between Si-ended WSi₂(001) electrodes", "model": "It's a periodic stack at 0 K, which starts as one domain with abrupt, coherent interfaces, though the search may move their outermost anions. One slab of the electrode joins the film's top to the next image's bottom, which shorts the capacitor. The cell's area is 52.3 Å², each plane has 4 of the film's cations, and the electrodes are strained onto it. Unless a change is named, the film starts stoichiometric, with each face ending in half of a plane of O, one for each outermost cation. Polarisation is counted from the cubic fluorite's, with every O kept between its two planes of cations.", "method": "Plane-wave PAW DFT in VASP 6.6.1 at 520 eV, with 4 irreducible k-points, Gaussian smearing of 0.15 eV and no spin. For each face the learned potential PET-MAD proposed structures, from a basin-hopping search of the registry and the outermost atoms' places, at one orientation of the electrode. Where it found several low ones, they were ranked by three DFT steps each, in a film of 6 cation planes whose middle was held as in the bulk. The whole stack's atoms and its third cell vector were then relaxed in r²SCAN+rVV10, with PET-MAD proposing the steps. Every other method is a single point on that structure. A barrier is the distance from the Fermi level to the film's band edge, extrapolated to its outermost cations along the straight line of the electrostatic potential at its middle's atoms, whose slope is the field. In a polar (001) fluorite that line is fitted with a tail from each face, which falls to 31% a plane, so its field is the one that the middle would have without the faces' distortions. r²SCAN+rVV10's edges are those of a crystal that repeats the film's middle, on a Γ-centred mesh and without spin–orbit coupling. Each other method's edges are those, moved by its difference from r²SCAN+rVV10 in the bulk. r²SCAN+rVV10, PBEsol, LDA and RPBE, whose gaps are too small, are each self-consistent in the whole stack, as is TASK, whose gap is wider. The values with HSE06's edges keep r²SCAN+rVV10's potential and Fermi level in the stack. The polarisation is the Berry phase of the crystal that repeats the middle, and the displacement field adds the electrons' response to the film's field, by PBEsol's optical permittivity. A layer's offset is null where it lacks a fifth or more of the bulk's anions. A contact is a pair within 1.2 times the sum of its covalent radii, and isn't a bond where anions lie between two metals.", "known_errors": "These ideal interfaces miss our marks against measured ones, which are rough, oxidised and full of defects. Our 52 barriers with HSE06's edges are a mean of 0.6 eV (28%) off, counting three that we couldn't calculate as wholly wrong, and their changes between electrodes 0.47 eV (94%), with 71% of signs right. In GaN the Fermi level always came out too near the valence band, by up to 1.2 eV. In our own tests, HSE06 in the whole stack differed from its edges alone by a mean of 0.15 eV, and by up to 0.7 (25%). An electrode twice as thick moved two stacks' barriers by up to 0.07 eV (3%), and Quantum ESPRESSO matched VASP's PBEsol barriers to a mean of 0.01 eV (under 1%). The barriers' changes on switching also miss our mark. Eight are a mean of 0.7 eV (130%) from measured ones, which is worse than guessing no change. SrRuO₃'s screening length on BaTiO₃ is 2.1 and 3.4 times two measured ones. An electrode twice as thick moved two stacks' changes by 0.05 eV (14 and 10%). Faces of nearly the same energy can have very different barriers, and the search can miss a lower one. Between HfO₂, Hf₀.₅Zr₀.₅O₂ and ZrO₂ on one electrode, beyond the usual shift between those films, 30% of the barriers differed by over 0.25 eV (14% of their mean), and the worst by 2.5 eV, which can reverse the change on switching. So such a difference may come from the face that was found, and not from the film or electrode.", "numerical_checks": "The relaxation took 7 DFT points, and left a largest force of 0.034 eV/Å. With the faces' tails fitted, r²SCAN+rVV10's voltage across the film, as the top's barrier less the bottom's, is 0.96 V, where a plain line gives 0.66. A single point with spin kept some moments, but changed the energy by under 0.005 eV a cell, which is too little to tell whether the stack is magnetic. A finer k-mesh moves PBEsol's barriers by up to 0.012 eV (0.3% of its gap), and the voltage across the film from 0.919 to 0.927 V (by 1%).", "the_film's_bulk": {"lattice": "stress-free", "atoms_in_its_cell": 12, "that_cell's_r²SCAN+rVV10_edges_A": [5.221, 5.012, 5.035], "angles_deg": [90.0, 90.0, 90.0], "gaps_eV": {"r²SCAN+rVV10": 4.95, "PBEsol": 4.36, "LDA": 4.28, "RPBE": 4.54, "TASK": 5.82, "HSE06": 6.12}, "the_polar_phase's_r²SCAN+rVV10_polarisation_across_the_film_uC_per_cm2": 54.8, "its_PBEsol_optical_permittivity": 5.0}, "the_electrodes": {"crystal": "tetragonal WSi₂", "face": "Si-ended WSi₂(001)", "r²SCAN+rVV10_bulk_a_b_c_A": [3.205, 3.205, 7.793], "principal_strains_to_fit_the_film_percent": [3.0, -1.1], "atomic_planes": 9, "atoms_in_its_first_plane": {"Si": 5}}, "on_switching": {"about": "The downward state is the upward one inverted. Each polarity has its own lowest interfaces, so these include any change in their bonding or registry, which a real electrode may not follow. The effective screening length is ε₀ times the barrier's change over the displacement field's, and is negative where that bonding outweighs the imperfect screening.", "either_electrode": {"electron_barrier_with_the_polarisation_pointing_away_less_towards_it_eV": {"r²SCAN+rVV10": -0.96, "PBEsol": -0.92, "LDA": -0.91, "RPBE": -0.95, "TASK": -1.07, "the_methods_agree_in_sign": "yes", "PBEsol_on_a_finer_k-mesh": -0.93}, "r²SCAN+rVV10_effective_screening_length_A": -0.066}}, "polarised_upwards": {"outcome": "It stays polar, with 114% of the bulk's polarisation across its middle.", "between_the_outermost_cation_planes_A": 17.42, "barriers_at_the_bottom_and_top_eV": {"HSE06's edges on r²SCAN+rVV10's line-up": {"for_electrons": [2.23, 3.19], "for_holes": [3.97, 3.01]}, "r²SCAN+rVV10": {"for_electrons": [1.8, 2.76], "for_holes": [3.23, 2.26]}, "PBEsol": {"for_electrons": [1.52, 2.43], "for_holes": [2.93, 2.01]}, "LDA": {"for_electrons": [1.44, 2.34], "for_holes": [2.92, 2.02]}, "RPBE": {"for_electrons": [1.65, 2.6], "for_holes": [2.98, 2.03]}, "TASK": {"for_electrons": [2.28, 3.36], "for_holes": [3.62, 2.54]}, "PBEsol_on_a_finer_k-mesh": {"for_electrons": [1.52, 2.45], "for_holes": [2.92, 2.0]}}, "upward_field_in_the_film_MV_per_cm": {"r²SCAN+rVV10": 5.5, "PBEsol": 5.3, "LDA": 5.2, "RPBE": 5.4, "TASK": 6.2}, "r²SCAN+rVV10_in_the_middle": {"upward_polarisation_of_its_structure_at_no_field_uC_per_cm2": 62.3, "upward_displacement_field_uC_per_cm2": 64.8, "strain_across_the_film_percent": -0.4}, "r²SCAN+rVV10_cation_planes_from_the_bottom": {"height_A": [0.0, 2.5, 5.02, 7.53, 10.04, 12.54, 15.03, 17.42], "cations'_offset_above_their_layer's_anions_A": [null, 0.31, 0.32, 0.32, 0.33, 0.34, 0.35, null], "that_offset_in_the_bulk_A": [0.29, 0.29, 0.29, 0.29, 0.29, 0.29, 0.29, 0.29], "states_at_the_Fermi_level_per_eV_and_cation": [0.076, 0.0028, 0.00019, 1.4e-05, 2.4e-05, 0.00033, 0.0067, 0.086], "cations'_mean_Bader_charge_e": [2.54, 2.66, 2.66, 2.66, 2.66, 2.66, 2.65, 2.41]}, "r²SCAN+rVV10_interfaces": {"bottom": {"outermost_cations_to_the_electrode's_first_plane_A": 2.7, "that_plane's_buckling_A": 0.31, "outermost_non-metals'_heights_beyond_those_cations_A": {"O": [1.17, 1.2, 1.21, 1.76]}, "contacts_from_the_film_to_the_electrode": [{"pair": "O–Si", "per_nm2": 7.6, "shortest_and_mean_A": [1.66, 1.69]}, {"pair": "O–W", "per_nm2": 1.9, "shortest_and_mean_A": [2.37, 2.37]}, {"pair": "Hf–Si", "per_nm2": 9.6, "shortest_and_mean_A": [2.75, 3.1]}, {"pair": "Hf–W", "per_nm2": 1.9, "shortest_and_mean_A": [4.04, 4.04]}], "Bader_charge_of_the_electrode's_nearer_half_e_per_nm2": 4.62, "outermost_non-metals'_mean_Bader_charges_e": {"O": -1.5}, "search": "PET-MAD relaxed 192 structures, and DFT tried 4. In J/m² over the chosen one they had 0.10, 0.00, 0.24, 0.21 in r²SCAN+rVV10, roughly, and -0.11, 0.00, 0.00, 0.07 on PET-MAD."}, "top": {"outermost_cations_to_the_electrode's_first_plane_A": 2.32, "that_plane's_buckling_A": 0.08, "outermost_non-metals'_heights_beyond_those_cations_A": {"O": [-0.17, 0.1, 0.62, 0.65]}, "contacts_from_the_film_to_the_electrode": [{"pair": "O–Si", "per_nm2": 3.8, "shortest_and_mean_A": [1.71, 1.71]}, {"pair": "Hf–Si", "per_nm2": 17.2, "shortest_and_mean_A": [2.64, 2.94]}, {"pair": "Hf–W", "per_nm2": 7.6, "shortest_and_mean_A": [3.44, 3.79]}], "the_film_is_reconstructed_here": "Its atoms under the outermost cations lie up to 0.6 Å from the bulk's sites.", "Bader_charge_of_the_electrode's_nearer_half_e_per_nm2": -0.34, "outermost_non-metals'_mean_Bader_charges_e": {"O": -1.41}, "search": "PET-MAD relaxed 192 structures, and DFT tried 4. In J/m² over the chosen one they had 0.00, 0.27, 0.36, 0.11 in r²SCAN+rVV10, roughly, and 0.00, 0.12, 0.20, 0.20 on PET-MAD."}}, "r²SCAN+rVV10_structure": {"formula": "O64Hf32Si30W15", "cell_A": [[5.221, 5.012, 0.0], [-5.221, 5.012, 0.0], [1.019, -2.326, 32.831]], "only_these_atoms_are_printed": "those from 0.7 Å inside the outermost cations' planes to 3.7 Å outside", "atoms_x_y_z_A": "Si -4.21 4.11 -2.85; Si -0.97 3.13 -2.81; Si -0.22 5.94 -2.66; Si 1.87 1.96 -2.64; Si 2.97 5.04 -2.55; O 2.36 6.44 -1.76; O 1.14 8.91 -1.21; O 3.50 4.12 -1.20; O -1.15 3.41 -1.17; Hf 2.47 7.60 -0.03; Hf 2.50 2.59 -0.03; Hf -0.21 4.99 0.00; Hf 5.07 4.90 0.07; O 0.76 1.62 0.59; O -1.87 5.93 0.65; O 0.75 6.63 0.70; Hf -2.50 5.14 17.20; O -0.54 5.60 17.25; Hf 0.21 7.40 17.43; Hf 0.16 2.57 17.45; O -3.11 6.98 17.52; Hf 2.83 4.61 17.62; O -0.46 0.63 18.04; O 2.04 6.54 18.08; Si -1.18 7.86 19.70; Si 0.94 3.90 19.72; Si -0.23 0.58 19.75; Si -2.13 4.59 19.76; Si 2.07 6.76 19.78; W -1.10 2.70 21.03; W 0.92 8.73 21.03; W 3.01 4.73 21.06; W -3.23 6.72 21.07; W -0.10 5.78 21.09"}}, "run_times": ["r²SCAN+rVV10 relaxation of the film's bulk crystal in VASP (12 atoms): 678 s on 32 vCPUs (AMD EPYC).", "r²SCAN+rVV10, PBEsol, LDA, RPBE, TASK band edges of the film's bulk crystal in VASP (12 atoms): 100 s on 32 vCPUs (AMD EPYC).", "HSE06 band edges of the film's bulk crystal in VASP (12 atoms): 1,671 s on 32 vCPUs (AMD EPYC).", "r²SCAN+rVV10 Berry phases and PBEsol optical permittivity of the film's bulk crystal in VASP (12 atoms): 1,045 s on 32 vCPUs (AMD EPYC).", "r²SCAN+rVV10 relaxation of an electrode's bulk crystal in VASP (6 atoms): 1,018 s on 16 vCPUs (AMD EPYC).", "search for an interface's structure with the learned potential PET-MAD, 2 runs (93 atoms): 399 to 646 s each on 32 vCPUs (AMD EPYC, Intel Xeon).", "first relaxation of a capacitor with the learned potential PET-MAD, 8 runs (117 to 141 atoms): 17 to 81 s each on 8 vCPUs (AMD EPYC).", "r²SCAN+rVV10 relaxation of a capacitor in VASP, with steps from PET-MAD, 8 runs (117 to 141 atoms): 1,140 to 3,482 s each on 32 vCPUs (AMD EPYC, Intel Xeon).", "r²SCAN+rVV10 single point of a capacitor in VASP, with Bader charges by critic2 (141 atoms): 1,320 s on 32 vCPUs (AMD EPYC).", "PBEsol, LDA, RPBE single points of a capacitor in VASP (141 atoms): 1,189 s on 32 vCPUs (AMD EPYC).", "PBEsol single point of a capacitor in VASP (141 atoms): 900 s on 32 vCPUs (AMD EPYC).", "r²SCAN+rVV10 single point of a capacitor with spin in VASP (141 atoms): 1,981 s on 32 vCPUs (AMD EPYC).", "TASK single point of a capacitor in VASP (141 atoms): 773 s on 32 vCPUs (AMD EPYC).", "r²SCAN+rVV10 band edges and Berry phase of a crystal that repeats the film's middle in VASP (12 atoms): 81 s on 32 vCPUs (AMD EPYC)."]}